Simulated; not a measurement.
{"formula": "BiB2O4F", "space_group": "P3_2", "property": "lattice thermal conductivity", "of": {"temperature_K": 300}, "method": {"name": "the phonons' Boltzmann equation with three-phonon, four-phonon and isotope scattering, and wave-like tunnelling between branches, on forces from r²SCAN", "program": "The DFT code, phono3py 4.13 and FourPhonon 1.3, with our own scripts for the force constants", "known_error": "In our test of r²SCAN near 300 K on 44 crystals that are bonded in three dimensions, it lay typically 13% above single crystals' measured values and 50% above polycrystals', and one in ten was off by a factor of 2."}, "notes": ["The conductivity is a mean over directions, for the perfect lattice as it is at 0 K, whether or not that survives to this temperature.", "The force constants were fitted to the forces in 92 randomly displaced supercells, with Born charges found by perturbation theory with r²SCAN.", "The strongest bonds set the cubic forces' share, which says little of a loosely held atom.", "The carriers' medians are weighted by the heat that each mode carries, and that of the free path needn't be the product of the other two. These medians follow whichever modes still carry the heat, so more scattering can raise them.", "Branches are counted from the lowest at each wavevector.", "The phonons' mesh has 343 wavevectors, and a listed mode's share of the heat is that of all its equivalent wavevectors together. The modes nearest Γ also stand for the longer waves that the mesh misses, so their shares, and those of the lowest frequencies, depend on the mesh.", "Tunnelling between branches is in the conductivity, and is left out of the shares of the heat and of the medians.", "The grains' walls are taken to scatter every phonon. The values by axis within one grain have the bulk crystal's tunnelling.", "Wavevectors q are in the reciprocal axes of the conventional cell.", "The vibrations are calculated without spin–orbit coupling, which can shift them with such heavy atoms.", "The remaining notes are on the crystal's structure and ground state.", "With spin–orbit coupling a gap in r²SCAN is usually too narrow, so it needn't be nearer the real one than the gap without."], "values": {"conductivity_W_per_m_K": 2.5, "conductivity_by_axis_W_per_m_K": {"a": 2.1, "b": 2.1, "c": 3.2}, "isotopically_pure_conductivity_W_per_m_K": 2.5, "conductivity_in_100_nm_grains_W_per_m_K": 1.8, "conductivity_by_axis_within_one_100_nm_grain_W_per_m_K": {"a": 1.5, "b": 1.5, "c": 2.5}, "frequency_below_which_heat_is_carried_in_100_nm_grains_cm-1": {"50%": 55, "90%": 478}, "percent_of_heat_by_the_lowest_three_branches_in_100_nm_grains": 62, "lattice_thermal_diffusivity_mm2_per_s": 1.1, "isochoric_heat_capacity_MJ_per_m3_K": 2.35, "heat_carriers": {"median_free_path_nm": 39, "median_speed_km_per_s": 2.6, "median_lifetime_ps": 11, "percent_of_heat_capacity_that_carries_half_the_heat": 0.41}, "frequency_below_which_heat_is_carried_cm-1": {"50%": 43, "90%": 344}, "percent_of_heat_by_frequency_cm-1": {"0 to 100": 77, "100 to 200": 6, "200 to 300": 6, "300 to 400": 2, "400 to 500": 3, "500 to 600": 1, "over 600": 5}, "percent_of_heat_by_branch": {"1": 24, "2": 28, "3": 23, "4": 1, "5": 2, "6": 1, "7 to 72": 23}, "modes_that_carry_the_most_heat": [{"branch": 2, "at": "q = (1/7, 0, 0)", "equivalent_wavevectors": 6, "frequency_cm-1": 28, "speed_km_per_s": 3.0, "lifetime_ps": 44, "percent_of_heat": 9.4}, {"branch": 3, "at": "q = (1/7, 0, 0)", "equivalent_wavevectors": 6, "frequency_cm-1": 40, "speed_km_per_s": 4.3, "lifetime_ps": 20, "percent_of_heat": 8.9}, {"branch": 1, "at": "q = (1/7, 0, 0)", "equivalent_wavevectors": 6, "frequency_cm-1": 23, "speed_km_per_s": 2.8, "lifetime_ps": 38, "percent_of_heat": 7.0}, {"branch": 3, "at": "q = (0, 0, 1/7)", "equivalent_wavevectors": 2, "frequency_cm-1": 44, "speed_km_per_s": 5.1, "lifetime_ps": 20, "percent_of_heat": 4.2}, {"branch": 3, "at": "q = (1/7, 0, 1/7)", "equivalent_wavevectors": 6, "frequency_cm-1": 54, "speed_km_per_s": 4.1, "lifetime_ps": 11, "percent_of_heat": 3.7}, {"branch": 1, "at": "q = (0, 0, 1/7)", "equivalent_wavevectors": 2, "frequency_cm-1": 21, "speed_km_per_s": 3.0, "lifetime_ps": 51, "percent_of_heat": 3.5}, {"branch": 3, "at": "q = (0, 1/7, 1/7)", "equivalent_wavevectors": 6, "frequency_cm-1": 55, "speed_km_per_s": 4.0, "lifetime_ps": 9.9, "percent_of_heat": 3.3}, {"branch": 2, "at": "q = (1/7, 0, 1/7)", "equivalent_wavevectors": 6, "frequency_cm-1": 35, "speed_km_per_s": 2.8, "lifetime_ps": 19, "percent_of_heat": 2.9}], "heat_capacity_weighted_anharmonic_linewidth_percent_of_frequency": 1.8, "cubic_forces_at_classical_thermal_displacements_percent_of_harmonic": 11, "four_phonon_percent_of_heat_carrying_phonons_scattering": 11, "tunnelling_percent_of_conductivity": 13}, "structure": {"cell": {"a": 6.722, "c": 6.47}, "sites": [["Bi", "3a", 0.0393, 0.4331, 0], ["B", "3a", 0.017, 0.3965, 0.4506], ["B", "3a", 0.0237, 0.9035, 0.0018], ["O", "3a", 0.0375, 0.0946, 0.886], ["O", "3a", 0.149, 0.5914, 0.3149], ["O", "3a", 0.1529, 0.3528, 0.6007], ["O", "3a", 0.3108, 0.1089, 0.6404], ["F", "3a", 0.5763, 0.1445, 0.9025]], "relaxed_in": "r²SCAN", "starting_structure": "a measured one from the Crystallography Open Database"}, "ground_state": {"method": "r²SCAN", "program": "dft", "energy_above_hull_meV_per_atom": 0, "magnetic_order": "none"}, "notes_on_the_results": {"notes": ["The conductivity would be 12% higher without four-phonon scattering, and unchanged in the relaxation-time approximation.", "Our own correction for the longest sound waves, which phono3py's mesh samples poorly, gives 18% of the conductivity.", "Tunnelling isn't calculated again for the mean values without four-phonon scattering, with one isotope of each element and in grains, but is held at 0.33 W/(m K).", "By the fitted force constants, the lowest optical mode at Γ is 81 cm⁻¹, moving the atoms mostly perpendicular to c, with 96% of its kinetic energy on Bi; and the lowest mode of the waves that double the cell, at A, is 54 cm⁻¹, moving the atoms mostly perpendicular to c, with 78% of its kinetic energy on Bi and 13% on O.", "A separate calculation of its harmonic spectrum, by frozen waves, found no imaginary mode at its own wavevectors.", "The remaining notes are on the crystal's structure and ground state.", "Without spin–orbit coupling, a wide gap in r²SCAN of an oxide of Bi is typically within about 10% of the measured edge of absorption."]}, "run_times": {"this_property": ["Drawing of randomly displaced supercells: 3 s on 4 vCPUs (AMD EPYC).", "r²SCAN single point, 84 runs: from 7 s (96 atoms, 4 k-points) to 26 s (120 atoms, 4 k-points) on 16 vCPUs (AMD EPYC), summing to 20 min.", "r²SCAN single point, 12 runs (72 atoms, 4 k-points): 16 to 22 s each on 4 vCPUs (AMD EPYC), summing to 3.9 min.", "r²SCAN DFPT permittivity and Born charges with their ground state (24 atoms, 4×4×4 k-mesh, further k-points of its own for the field's response): 11 s on 16 vCPUs (AMD EPYC).", "phono3py and FourPhonon, phonon Boltzmann transport with three-phonon scattering and randomly sampled four-phonon processes, after a fit of force constants to given forces (24 atoms, 343 three-phonon q-points): 11 min on 16 vCPUs (AMD EPYC).", "Together these used 8.5 vCPU-hours."]}}